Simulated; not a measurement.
{"formula": "MgCdZn2Se4", "space_group": "I-42m", "property": "second-order optical susceptibility", "method": {"name": "r²SCAN perturbation theory to third order, for the electrons at low frequency with the ions held, on the structure from r²SCAN+rVV10", "program": "The DFT code, with our own scripts for the figures over directions", "known_error": "In our tests on 17 crystals with gaps over 1.5 eV in r²SCAN, a main entry was typically 15% from the one measured with infrared light and at worst 3 times it, in NaNO₂, and small entries were far rougher."}, "notes": ["The response has local fields but no excitons, and keeps r²SCAN's own gap, which is about 2.0 eV on its k-mesh, though a mesh can miss the band edges.", "d is half of χ⁽²⁾, in Voigt's notation with x, y and z along a, b and c. Symmetry, and Kleinman's at low frequency, gives the entries that aren't listed, and all change sign in the inverted crystal.", "A powder's d is Kurtz and Perry's root mean square over orientations, which ignores phase matching. The largest d is a size, without its sign.", "A direction in square brackets is a lattice vector's.", "The remaining notes are on the crystal's structure and ground state.", "The gap in r²SCAN+rVV10 is typically 20 to 30% too narrow, by our tests."], "structure": {"cell": {"a": 5.795, "c": 11.774}, "sites": [["Mg", "2a", 0, 0, 0], ["Cd", "2b", 0, 0, 0.5], ["Zn", "4d", 0, 0.5, 0.25], ["Se", "8i", 0.2438, 0.2438, 0.1343]], "relaxed_in": "r²SCAN+rVV10", "starting_structure": "a calculated one from the Alexandria database"}, "values": {"powder_d_pm_per_V": 13.7, "largest_d_with_pump_and_harmonic_polarised_alike_pm_per_V": 18.7, "light_polarised_for_that_d": "along [221]", "d_pm_per_V": {"d14": 16.2}, "refractive_indices_for_light_polarised": {"across c": 2.402, "along c": 2.4}, "miller_ratio_pm_per_V": 0.126}, "ground_state": {"method": "r²SCAN+rVV10", "program": "dft", "energy_above_hull_meV_per_atom": 22, "magnetic_order": "none"}, "notes_on_the_results": {"notes": ["Miller's ratio is the powder's d over the cube of the mean linear susceptibility. The run bounds its own numerical error at 0.01 pm/V in an entry of d."]}, "run_times": {"this_property": ["r²SCAN DFPT Raman tensors and χ⁽²⁾ with their ground state (8 atoms, 4×4×4 k-mesh, 7×7×7 k-mesh for the density and further k-points of its own for the field's response): 3.2 min on 16 vCPUs (AMD EPYC)."]}}